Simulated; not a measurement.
{"formula": "Tl2S", "space_group": "R3", "property": "the gap and the moments in a hybrid functional", "method": {"name": "a hybrid functional, starting from the crystal as relaxed in r²SCAN+rVV10", "program": "dft", "settings": {"hybrid": "B3LYP"}, "run_in": "B3LYP", "as_run": ["The DFT code calculated the crystal as relaxed in r²SCAN+rVV10, with no atom moved, in B3LYP, which has 20% exact exchange at every range, with parameters fitted to molecules."], "in_general": "Bands and any moments are made self-consistent in the hybrid from the ground state's magnetic order, with atoms held and without spin–orbit coupling. The less a crystal screens, the more exact exchange it needs. In our tests against 125 nonmagnetic solids' measured gaps, HSE06 was mostly nearer where PBE0 gave under 5 eV, which averaged 0.5 too wide. PBE0 was nearer above. Beyond 6.5 eV both fell short. The DFT code gives the levels and the moments, and our own scripts find the band edges among them.", "caveats": ["Spin–orbit coupling, which is left out, may narrow this gap. In our tests on 202 insulators with thallium, pooled over methods from PBE and r²SCAN to hybrids and G₀W₀, it took 0.15 eV off the gap in the median, and up to 1.0."]}, "notes": ["The DFT code calculated the crystal as relaxed in r²SCAN+rVV10, with no atom moved, in B3LYP, which has 20% exact exchange at every range, with parameters fitted to molecules."], "values": {"band_gap_by_B3LYP_in_eV": 1.82}, "structure": {"cell": {"a": 12.185, "c": 18.175}, "sites": [["Tl", "9b", 0.0758, 0.8754, 0], ["Tl", "9b", 0.0918, 0.5611, 0.9788], ["Tl", "9b", 0.0926, 0.5666, 0.3093], ["Tl", "9b", 0.197, 0.4231, 0.8488], ["Tl", "9b", 0.202, 0.0775, 0.8268], ["Tl", "9b", 0.2041, 0.0809, 0.4933], ["S", "3a", 0, 0, 0.1147], ["S", "3a", 0, 0, 0.3818], ["S", "3a", 0, 0, 0.7142], ["S", "9b", 0.0021, 0.6601, 0.1021], ["S", "9b", 0.0074, 0.3413, 0.7239]], "relaxed_in": "r²SCAN+rVV10", "starting_structure": "a measured one from the Crystallography Open Database"}, "notes_on_the_results": {"notes": ["Band gap (B3LYP): 1.82 eV, indirect, from Γ to a point near k = (0.15, 0.26, 0.78). The least direct gap is 1.97 eV, at a point near k = (0.12, 0.16, 0.35). Spin–orbit coupling, which is left out, may narrow this gap. In our tests on 202 insulators with thallium, pooled over methods from PBE and r²SCAN to hybrids and G₀W₀, it took 0.15 eV off the gap in the median, and up to 1.0. r²SCAN+rVV10's own gap is 1.16 eV, and its least direct gap is 1.29 eV. Here k is in the reciprocal axes of the conventional cell."]}, "run_times": {"this_calculation": ["B3LYP single point with band energies (27 atoms, 3×3×3 k-mesh, bands at 4 k-points): 79 s on 32 vCPUs (AMD EPYC)."]}}